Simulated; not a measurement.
{"formula": "SrAg2F6", "space_group": "P2_1/m", "property": "infrared spectrum", "method": {"name": "r²SCAN, from the harmonic vibrations at Γ and the Born charges, with those charges from Berry phases, and with the electronic permittivity in HSE06", "program": "dft", "known_error": "In our tests of r²SCAN on 200 measured infrared and Raman lines of 41 crystals, half of the frequencies were within 1.6% and nine in ten within 7%, soft ones worst, but no intensity was compared with a measurement; none of those tests was on a magnet."}, "notes": ["In our tests HSE06's electronic permittivity was 5% below the measured one in MnO, and 7 to 25% below PBEsol+U's in four oxides.", "By symmetry, the optical modes are 15Ag + 12Bg, seen in Raman spectra alone; and 11Au + 13Bu, seen in infrared spectra alone.", "Only a few kinds of bond are examined in naming a mode's motion, so it may also stretch others.", "The lines are at their harmonic, transverse frequencies. Stability away from Γ wasn't calculated. Intensities are areas, averaged over directions and for a mole of the formula as it's written. A relative one has the largest as 100, and is null where symmetry forbids the line. Brackets give the direction of the field that is absorbed. Only the main shares of the kinetic energy are given.", "The remaining notes are on the crystal's structure and ground state.", "r²SCAN can choose the wrong magnetic order, or give one to a crystal that really has none."], "caution": "The crystal's structure or ground state is in some doubt; see the notes after the results.", "values": {"infrared_active_lines": 24, "strongest_line_cm-1": 401, "its_intensity_km_per_mol": 412, "total_intensity_km_per_mol": 1901, "highest_polar_longitudinal_frequency_cm-1": 481, "lines": [{"frequency_cm-1": 43, "symmetry": "Au (∥ b)", "relative_intensity": 0, "raman_active": false, "kinetic_energy": "Ag 69%, F 31%"}, {"frequency_cm-1": 44, "symmetry": "Ag", "relative_intensity": null, "raman_active": true, "kinetic_energy": "Ag 50%, Sr 31%, F 19%"}, {"frequency_cm-1": 47, "symmetry": "Bg", "relative_intensity": null, "raman_active": true, "kinetic_energy": "Ag 82%, F 16%"}, {"frequency_cm-1": 61, "symmetry": "Ag", "relative_intensity": null, "raman_active": true, "kinetic_energy": "Sr 38%, Ag 36%, F 26%"}, {"frequency_cm-1": 65, "symmetry": "Au (∥ b)", "relative_intensity": 0, "raman_active": false, "kinetic_energy": "Ag 76%, F 24%"}, {"frequency_cm-1": 81, "symmetry": "Bg", "relative_intensity": null, "raman_active": true, "kinetic_energy": "Ag 80%, F 17%"}, {"frequency_cm-1": 97, "symmetry": "Bu (⊥ b)", "relative_intensity": 0, "raman_active": false, "kinetic_energy": "Sr 59%, Ag 31%"}, {"frequency_cm-1": 99, "symmetry": "Ag", "relative_intensity": null, "raman_active": true, "kinetic_energy": "Ag 49%, Sr 37%"}, {"frequency_cm-1": 104, "symmetry": "Ag", "relative_intensity": null, "raman_active": true, "kinetic_energy": "F 43%, Ag 41%, Sr 17%"}, {"frequency_cm-1": 110, "symmetry": "Bu (⊥ b)", "relative_intensity": 2, "raman_active": false, "kinetic_energy": "F 49%, Ag 43%"}, {"frequency_cm-1": 112, "symmetry": "Bg", "relative_intensity": null, "raman_active": true, "kinetic_energy": "Sr 70%, F 22%"}, {"frequency_cm-1": 119, "symmetry": "Au (∥ b)", "relative_intensity": 0, "raman_active": false, "kinetic_energy": "F 72%, Ag 26%"}, {"frequency_cm-1": 125, "symmetry": "Bu (⊥ b)", "relative_intensity": 8, "raman_active": false, "kinetic_energy": "F 58%, Ag 34%"}, {"frequency_cm-1": 139, "symmetry": "Au (∥ b)", "relative_intensity": 1, "raman_active": false, "kinetic_energy": "F 50%, Sr 27%, Ag 22%"}, {"frequency_cm-1": 145, "symmetry": "Bu (⊥ b)", "relative_intensity": 23, "raman_active": false, "kinetic_energy": "F 51%, Ag 34%"}, {"frequency_cm-1": 151, "symmetry": "Au (∥ b)", "relative_intensity": 13, "raman_active": false, "kinetic_energy": "F 63%, Sr 31%"}, {"frequency_cm-1": 156, "symmetry": "Bg", "relative_intensity": null, "raman_active": true, "kinetic_energy": "Ag 80%, F 19%"}, {"frequency_cm-1": 159, "symmetry": "Ag", "relative_intensity": null, "raman_active": true, "kinetic_energy": "F 79%"}, {"frequency_cm-1": 167, "symmetry": "Bg", "relative_intensity": null, "raman_active": true, "kinetic_energy": "F 98%"}, {"frequency_cm-1": 171, "symmetry": "Bu (⊥ b)", "relative_intensity": 27, "raman_active": false, "kinetic_energy": "F 67%, Sr 30%"}, {"frequency_cm-1": 174, "symmetry": "Ag", "relative_intensity": null, "raman_active": true, "kinetic_energy": "F 71%, Sr 16%"}, {"frequency_cm-1": 183, "symmetry": "Bg", "relative_intensity": null, "raman_active": true, "kinetic_energy": "F 94%"}, {"frequency_cm-1": 194, "symmetry": "Ag", "relative_intensity": null, "raman_active": true, "kinetic_energy": "Ag 54%, F 27%, Sr 19%"}, {"frequency_cm-1": 197, "symmetry": "Bu (⊥ b)", "relative_intensity": 20, "raman_active": false, "kinetic_energy": "F 91%"}, {"frequency_cm-1": 208, "symmetry": "Au (∥ b)", "relative_intensity": 4, "raman_active": false, "kinetic_energy": "F 91%"}, {"frequency_cm-1": 210, "symmetry": "Ag", "relative_intensity": null, "raman_active": true, "kinetic_energy": "F 88%"}, {"frequency_cm-1": 216, "symmetry": "Bu (⊥ b)", "relative_intensity": 26, "raman_active": false, "kinetic_energy": "F 82%, Sr 16%"}, {"frequency_cm-1": 220, "symmetry": "Bg", "relative_intensity": null, "raman_active": true, "kinetic_energy": "F 95%"}, {"frequency_cm-1": 231, "symmetry": "Au (∥ b)", "relative_intensity": 43, "raman_active": false, "kinetic_energy": "F 83%, Sr 16%"}, {"frequency_cm-1": 252, "symmetry": "Ag", "relative_intensity": null, "raman_active": true, "kinetic_energy": "F 91%"}, {"frequency_cm-1": 259, "symmetry": "Bu (⊥ b)", "relative_intensity": 21, "raman_active": false, "kinetic_energy": "F 93%"}, {"frequency_cm-1": 261, "symmetry": "Ag", "relative_intensity": null, "raman_active": true, "kinetic_energy": "F 89%"}, {"frequency_cm-1": 262, "symmetry": "Bg", "relative_intensity": null, "raman_active": true, "kinetic_energy": "F 93%", "motion": "stretches Ag–F"}, {"frequency_cm-1": 273, "symmetry": "Ag", "relative_intensity": null, "raman_active": true, "kinetic_energy": "F 95%", "motion": "stretches Ag–F"}, {"frequency_cm-1": 280, "symmetry": "Bg", "relative_intensity": null, "raman_active": true, "kinetic_energy": "F 86%", "motion": "stretches Ag–F"}, {"frequency_cm-1": 293, "symmetry": "Au (∥ b)", "relative_intensity": 12, "raman_active": false, "kinetic_energy": "F 99%", "motion": "stretches Ag–F"}, {"frequency_cm-1": 300, "symmetry": "Bu (⊥ b)", "relative_intensity": 4, "raman_active": false, "kinetic_energy": "F 97%"}, {"frequency_cm-1": 306, "symmetry": "Ag", "relative_intensity": null, "raman_active": true, "kinetic_energy": "F 88%"}, {"frequency_cm-1": 308, "symmetry": "Bu (⊥ b)", "relative_intensity": 35, "raman_active": false, "kinetic_energy": "F 89%"}, {"frequency_cm-1": 325, "symmetry": "Au (∥ b)", "relative_intensity": 26, "raman_active": false, "kinetic_energy": "F 93%", "motion": "stretches Ag–F"}, {"frequency_cm-1": 331, "symmetry": "Ag", "relative_intensity": null, "raman_active": true, "kinetic_energy": "F 91%", "motion": "stretches Ag–F"}, {"frequency_cm-1": 336, "symmetry": "Au (∥ b)", "relative_intensity": 58, "raman_active": false, "kinetic_energy": "F 85%, Ag 15%", "motion": "stretches Ag–F"}, {"frequency_cm-1": 341, "symmetry": "Bu (⊥ b)", "relative_intensity": 5, "raman_active": false, "kinetic_energy": "F 93%", "motion": "stretches Ag–F"}, {"frequency_cm-1": 358, "symmetry": "Bg", "relative_intensity": null, "raman_active": true, "kinetic_energy": "F 84%", "motion": "stretches Ag–F"}, {"frequency_cm-1": 360, "symmetry": "Bg", "relative_intensity": null, "raman_active": true, "kinetic_energy": "F 95%", "motion": "stretches Ag–F"}, {"frequency_cm-1": 366, "symmetry": "Bu (⊥ b)", "relative_intensity": 31, "raman_active": false, "kinetic_energy": "F 81%, Ag 19%", "motion": "stretches Ag–F"}, {"frequency_cm-1": 370, "symmetry": "Ag", "relative_intensity": null, "raman_active": true, "kinetic_energy": "F 94%", "motion": "stretches Ag–F"}, {"frequency_cm-1": 391, "symmetry": "Au (∥ b)", "relative_intensity": 1, "raman_active": false, "kinetic_energy": "F 81%, Ag 19%", "motion": "stretches Ag–F"}, {"frequency_cm-1": 401, "symmetry": "Bu (⊥ b)", "relative_intensity": 100, "raman_active": false, "kinetic_energy": "F 84%, Ag 16%", "motion": "stretches Ag–F"}, {"frequency_cm-1": 407, "symmetry": "Bg", "relative_intensity": null, "raman_active": true, "kinetic_energy": "F 81%, Ag 19%", "motion": "stretches Ag–F"}, {"frequency_cm-1": 414, "symmetry": "Ag", "relative_intensity": null, "raman_active": true, "kinetic_energy": "F 83%, Ag 17%", "motion": "stretches Ag–F"}]}, "structure": {"cell": {"a": 4.004, "b": 11.922, "c": 5.651, "beta": 98.4}, "sites": [["Ag", "4f", 0.2285, 0.0891, 0.2034], ["Sr", "2e", 0.7296, 0.25, 0.6839], ["F", "2e", 0.1778, 0.25, 0.3936], ["F", "2e", 0.2754, 0.25, 0.9208], ["F", "4f", 0.2196, 0.5781, 0.0529], ["F", "4f", 0.313, 0.5839, 0.5793]], "relaxed_in": "r²SCAN", "starting_structure": "a calculated one from the Alexandria database"}, "ground_state": {"method": "r²SCAN", "program": "dft", "energy_above_hull_meV_per_atom": 66, "magnetic_order": "antiferromagnetic"}, "notes_on_the_results": {"notes": ["The Born charges, as means over directions and each element's atoms, are 2.13 for Ag, 2.66 for Sr and −1.15 for F. A line's dipole needn't follow from the mean Born charges, since their principal values run from 1.48 to 2.75 for Ag and from −1.95 to −0.71 for F.", "The remaining notes are on the crystal's structure and ground state.", "The crystal's relaxation began in space group P-31m with 9 atoms in the primitive cell, and didn't keep that symmetry.", "Against the structure on which the magnetic orders were first compared, the lowest one's relaxation strains the crystal by up to 36.2% and shifts atoms by up to 1.29 Å.", "Without a U, the gap in r²SCAN of a compound with moments on an open d shell can be several times too narrow."]}, "run_times": {"this_property": ["r²SCAN finite-difference Γ-point phonons with their ground state (18 atoms, 96 k-points, spin-polarised): 20 min on 16 vCPUs (Intel Xeon).", "r²SCAN single point with Berry-phase polarisation, 31 runs (18 atoms, 252 k-points, spin-polarised): 55 s to 2.5 min each on 16 vCPUs (Intel Xeon), summing to 44 min.", "HSE06 single point (18 atoms, 30 k-points, spin-polarised): 1.9 min on 16 vCPUs (Intel Xeon).", "HSE06 DFPT permittivity and Born charges with their ground state (18 atoms, 30 k-points, further k-points of its own for the field's response, spin-polarised): 11 min on 32 vCPUs (Intel Xeon).", "Together these used 23 vCPU-hours."]}}